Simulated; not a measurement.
{"formula": "CaRh6SiAs3", "space_group": "P-6m2", "property": "electric field gradients and quadrupole couplings", "method": {"name": "r²SCAN", "program": "dft", "known_error": "In our tests on 74 crystals, 83 quadrupole couplings of various elements lay typically 10% from the measured ones, and within 25% four times in five, though small ones can be far off."}, "notes": ["The gradients are for atoms at rest. Vzz is the tensor's principal value of largest size. A coupling is the size of eQVzz/h, for the isotope's tabulated quadrupole moment Q (Stone, IAEA, INDC(NDS)-0833, 2021). A site's number counts its element's sites in the structure's order."], "caution": "Some of these results are doubtful; see the notes after them.", "structure": {"cell": {"a": 7.172, "c": 3.746}, "sites": [["Ca", "1a", 0, 0, 0], ["Rh", "3j", 0.5329, 0.4671, 0], ["Rh", "3k", 0.2034, 0.7966, 0.5], ["Si", "1c", "1/3", "2/3", 0], ["As", "3k", 0.8114, 0.1886, 0.5]], "relaxed_in": "r²SCAN", "starting_structure": "a calculated one from the Open Quantum Materials Database"}, "values": {"sites": {"Ca": {"Vzz_1e21_V_per_m2": -0.77, "asymmetry": 0.0, "isotope": "43Ca", "quadrupole_coupling_size_MHz": 0.763, "highest_NQR_line_MHz": 0.164}, "Rh1": {"Vzz_1e21_V_per_m2": -4.8, "asymmetry": 0.46}, "Rh2": {"Vzz_1e21_V_per_m2": -1.99, "asymmetry": 0.25}, "Si": {"Vzz_1e21_V_per_m2": -0.5, "asymmetry": 0.0}, "As": {"Vzz_1e21_V_per_m2": 5.24, "asymmetry": 1.0, "isotope": "75As", "quadrupole_coupling_size_MHz": 39.4, "highest_NQR_line_MHz": 22.7}}}, "ground_state": {"method": "r²SCAN", "program": "dft", "energy_above_hull_meV_per_atom": 0, "magnetic_order": "none"}, "notes_on_the_results": {"notes": ["By Löwdin's projections, As's p orbital along the axis of Vzz holds 1.12 electrons, and the two across it 1.19 each on average. These counts move charge from anions to cations, so they compare only between sites with like neighbours, and to about 0.03 electron. In our tests an imbalance of under 0.2 electron followed the gradient poorly.", "At Ca, Rh1, Rh2 and Si, a coarser mesh of k-points may change the gradient by up to a quarter, or by 0.04 × 10²¹ V/m² where it is small.", "Where the asymmetry is near 1, Vzz's sign and axis say little."]}, "run_times": {"this_property": ["r²SCAN single point with electric field gradients, 2 runs (11 atoms): 37 s (637 k-points) and 42 s (1,377 k-points) on 4 vCPUs (AMD EPYC).", "r²SCAN single point (11 atoms, 637 k-points): 47 s on 4 vCPUs (AMD EPYC).", "Together these used 8.4 vCPU-minutes."]}}